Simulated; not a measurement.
{"formula": "Sr3AlP3", "space_group": "Cmce", "property": "point defect", "of": {"defect": "Li on Sr's site", "site": ["Sr", "8f", 0, 0.1688, 0.1529]}, "method": {"name": "r²SCAN+rVV10 supercell at one k-point, searched from several starting structures in PBEsol, corrected for its size, and set against HSE06's band edges", "program": "VASP 6.6.1, with our DFT code for the band edges and the permittivity, and pydefect 0.10.1 for the correction", "known_error": "Twenty-four acceptors' levels were 0.26 eV from measured ones on average, and mostly too deep, and localised holes were up to 0.8 eV too deep; formation energies were 0.5 eV off for Schottky and Frenkel pairs, nearly all in halides, and a like calculation of neutral oxygen vacancies was 0.8 eV off."}, "notes": ["Charges from +3 to −1 were calculated, in a supercell of 56 atoms whose images lie 9.9 Å apart. There, at one mean-value k-point, away from Γ, VASP relaxed 16 defect structures with PBEsol, and then, with r²SCAN+rVV10, the best at each charge that the defect held. A relaxation stops, often at its first step in the second functional, once it is predicted to gain under 4 meV more in the first or 8 meV in the second, and that gain is counted. One that runs out of steps may have up to 50 meV left. The size correction (after Kumagai and Oba) uses a static permittivity of 14.5 to 16.3 by axis. Of two sites it is on the one that is lowest at a charge of −1, by 0.12 eV in PBEsol. Its other charges were started only there, and on another site its levels may differ.", "Only the nearest neighbours are listed, so longer bonds may be left out.", "The remaining notes are on the crystal's structure and ground state.", "The gap in r²SCAN+rVV10 is typically 20 to 30% too narrow, by our tests."], "caution": "The crystal's structure or ground state is in some doubt; see the notes after the results.", "structure": {"cell": {"a": 18.642, "b": 6.435, "c": 12.372}, "sites": [["Sr", "8f", 0, 0.1688, 0.1529], ["Sr", "16g", 0.1772, 0.1848, 0.8684], ["Al", "8d", 0.4159, 0, 0], ["P", "8f", 0, 0.2075, 0.4003], ["P", "16g", 0.1576, 0.2004, 0.6189]], "relaxed_in": "r²SCAN+rVV10", "starting_structure": "a calculated one from the Alexandria database"}, "values": {"host_band_gap_eV": 1.79, "stable_charges": [0, -1], "further_charges_may_be_stable": true, "transition_levels": [{"charges": "0/-1", "above_valence_band_eV": 0.39, "below_conduction_band_eV": 1.41, "kind": "hole localised at the defect"}], "formation_energy_with_fermi_level_at_valence_band_top_eV": {"+1": 2.46, "0": 1.74, "-1": 2.13}, "formation_energy_with_fermi_level_in_mid_gap_eV": 1.23, "growth_for_these_energies": {"favours_the_defect": "most", "chemical_potentials_from_elements_at_0_K_eV": {"Li": -0.97, "Sr": -1.8}, "in_equilibrium_with": ["solid SrP from the Materials Project", "solid LiSrAlP₂ from our own calculations"]}, "unpaired_electrons": {"0": 1, "-1": 0}, "capture_of_a_carrier": {"charge_before": 0, "captures": "electron", "zero_phonon_line_eV": 1.41, "relaxation_energy_eV": 0.33, "mean_phonon_energy_meV": 29, "huang_rhys_factor": 11.4, "classical_barrier_to_nonradiative_capture_eV": 0.86, "emission_peak_if_radiative_eV": 1.07, "emission_width_at_300_K_eV": 0.32}}, "ground_state": {"method": "r²SCAN+rVV10", "program": "our DFT code", "energy_above_hull_meV_per_atom": 0, "magnetic_order": "none"}, "notes_on_the_results": {"notes": ["Aligned by the mean electrostatic potential, HSE06's valence-band top lies 0.29 eV below r²SCAN+rVV10's, and its conduction-band bottom 0.12 eV above r²SCAN+rVV10's, whose gap is 1.39 eV with the supercell's settings. Unless it is said below, a deep level stays put while those edges move, so its depth changes by that edge's shift.", "At the level (0/−1) the hole is localised on a pair of P that were 3.89 Å apart. Its energy is taken from the orbital that it empties, in the distorted cell with that orbital filled, since r²SCAN would spread it out, and moves with the valence-band top from r²SCAN to HSE06. It isn't known whether the defect can turn positive, since no starting structure put a second hole into the first one's distortion.", "At a charge of −1, it has 6 P at 2.93 to 3.68 Å and 2 Al at 3.15 to 3.17 Å, where Sr had 6 P at 3.04 to 3.53 Å and 2 Al at 3.25 Å. At a charge of 0 the defect has the localised hole. It is shared by two P, which close from 3.89 to 3.68 Å and hold 48% and 20% of its orbital. Farther out, one Li at 3.11 Å moves most, by 0.47 Å outwards.", "At a charge of +1 it or the atoms near it can rearrange, but the best such structure that was found misses being stable by 0.72 eV where it comes nearest: it has 6 P at 2.89 to 3.48 Å and 2 Al at 3.05 to 3.15 Å, where Sr had 6 P at 3.04 to 3.53 Å and 2 Al at 3.25 Å, and one P atom has moved 1.2 Å towards the defect's site, and two P have formed a bond of 2.35 Å.", "At a charge of 0 the defect can capture an electron from the conduction-band bottom, which frees 1.41 eV. The atoms then move, by 2.5 amu^½ Å in mass-weighted distance, and give 0.33 eV to phonons, so the emission peaks at 1.07 eV. Of that relaxation, 0.13 eV is the correction for the cell's size, mostly for the ions' polarisation beyond it. The motion and its forces are only those within the cell. By the forces that set off that motion, the phonons' mean energy is 29 meV, and so the Huang–Rhys factor is 11. That makes the band 0.23 eV wide at half its height in the cold, and 0.32 eV at 300 K. The two states' parabolas cross 0.86 eV up, which is the classical barrier to capture without light. Any error in HSE06's gap passes into these energies. Stiff modes rule the phonons' mean energy, so the Huang–Rhys factor is a lower bound. In our tests in GaN, this method's emission peaks were 0.15 to 0.9 eV too low.", "The remaining notes are on the crystal's structure and ground state.", "Learned potentials relaxed some other structures of this formula and put them higher, and DFT didn't calculate them, so one may still be lower."]}, "run_times": {"this_property": ["Our DFT code, r²SCAN single point (28 atoms, 12 k-points): 15 s on 4 vCPUs (AMD EPYC).", "Our DFT code, r²SCAN single point (28 atoms, 48 k-points): 19 s on 16 vCPUs (AMD EPYC).", "Our DFT code, r²SCAN single point with band energies (28 atoms, 12 k-points, bands at 31 k-points): 17 s on 16 vCPUs (AMD EPYC).", "Our DFT code, r²SCAN single point with band energies (28 atoms, 12 k-points, bands at 4 k-points): 19 s on 4 vCPUs (AMD EPYC).", "Our DFT code, HSE06 single point (28 atoms, 12 k-points): 90 s on 32 vCPUs (AMD EPYC).", "Our DFT code, r²SCAN single point with band energies (28 atoms, 45 k-points, bands at 4 k-points): 10 s on 16 vCPUs (AMD EPYC).", "Our DFT code, r²SCAN DFPT Γ-point phonons, permittivity and Born charges with their ground state (28 atoms, 45 k-points, further k-points of its own for the field's response): 3.6 min on 16 vCPUs (AMD EPYC).", "pydefect, finite-size charge corrections, 25 runs: 2 to 5 s each on 4 vCPUs, summing to 72 s.", "Its runs, timed or not, include those on the perfect crystal, and any on an element, but not those behind its hull of competing phases."]}}